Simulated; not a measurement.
{"film": "amorphous In–Zn oxide (In:Zn = 1:2)", "defect": "one added F", "series": "Added F atoms in amorphous In–Zn oxide (In:Zn = 1:2), from site to site", "method": "Plane-wave PAW DFT in our DFT code, at the one k-point (¼, ¼, ¼) and at the film's own fixed lattice. r²SCAN found the structures, with the middle of a smooth cutoff at 330 eV in the searches and then at 540 eV. HSE06, DD-PBE0 and HISS are single points at those structures, at 510 eV. DD-PBE0 has 1/ε∞ = 0.249 of exact exchange, by the film's calculated ε∞, and HISS is a double range-separated hybrid. An even number of electrons was relaxed without spin, and then tested for a lower magnetic state in r²SCAN, but not in the hybrids. \"HSE06, relaxed\" is no single point, but has each structure converged again in HSE06. At each charge DFT relaxed starting structures about the site. Where a first round of those gave a form of the wanted sort, with an even number of electrons, a learned potential proposed more. The lowest form of that sort was taken, which needn't be the lowest in the cell. Where hops were searched, it then settled, step by step, into any lower minimum that it reaches with its charge kept, either over less than 0.2 eV or, if that minimum is no hop away, by a way no higher than its lowest hop. The film wasn't annealed about it. Only the ion F⁻ was searched, between the film's atoms or in the place of an O that it pushes out. The first starts lay within about 3.5 Å of the chosen O, and were followed wherever they relaxed to. A formation energy has the Fermi level at the same method's conduction edge, counts F from ½F₂ at rest, and has Kumagai and Oba's correction for a charge's images. The edges are from a 2×2×2 mesh through Γ. Electrons that spread over more than a quarter of the atoms are the band's, and give no value. Atoms' charges and spins, lengths and harmonic wavenumbers are r²SCAN's, the last with all but the defect's own atoms held. A free energy adds the ideal gases, those atoms' modes and an O₂'s spin states, less the chosen O's three modes for each O of the film that those atoms include or replace, and no other change in the film's vibrations or edges. To see whether the glass itself had relaxed, each of r²SCAN's forms was undone and relaxed, which can miss a gain. A form one hop away wasn't, and may include one. It's the end of a hop that was recorded, and others may end lower. In, Ga and Zn count as bonded to O, F or N within 2.65, 2.35 and 2.5 Å, and to Cl within 0.35 more. Two anions are bonded within 2.1 Å, or 2.3 with Cl. A metal's count of O leaves out an added O₂. Its bond to O is broken or made if it passes that length by 0.15 Å on both sides. Coordinates are in Å from the middle of the defect's anions, or from the O that has most of a lone hole, as are a form's distances to the chosen site and to other forms. The film's change leaves out any atom that is added or taken out, with its bonds.", "film's_making": "The film is modelled by 7 cubic, periodic and stoichiometric cells of 156 atoms, with no surface and no hydrogen of their own. A learned potential cooled each from a melt, at 10 K/ps from 1,900 to 700 K, at no pressure. 1 more of this film's cells was dropped for beginning to crystallise. r²SCAN relaxed the cells to zero pressure, though a cube keeps a shear stress of about 1 GPa, and aged them: it put a vacancy (neutral, and +2) or a proton at each O, or a hydride beside each metal atom, relaxed, undid that and relaxed again, and kept any form that was over 0.04 eV lower with no O–O or metal–metal bond. A wider search can still find lower ones. A sputtered or ALD film isn't made so, and its structure may differ.", "known_errors": "At 30 sites of ten such defects in three compositions, r²SCAN's search was repeated with up to twice the starts and other random shakes. Of their 55 forms, 51 kept their energy within 0.05 eV. The other four differed by 0.3 to 0.5 eV (20 to 35% of r²SCAN's mean gap), two each way, so a search can miss a lower form. In cells four times as large, relaxed again in r²SCAN at the lower cutoff and with no new search, 55 formation energies moved by 0.13 eV, and 39 levels by 0.12 (root mean squares; both about 9% of that gap). Those of charged added O, of two holes and of two trapped electrons moved by up to 0.5. At the same structures, 16 r²SCAN levels differed in VASP by 0.04 eV, and 47 formation energies by 0.08 (root mean squares; 3 and 6% of that gap).", "lab_check": "No energy or level of this defect in an amorphous film was compared with a measurement, so those and their trends with composition are unchecked. In crystals, the enthalpies of making ZnF₂ and GaF₃ from their metals' oxides and F₂, with O₂ given off, were compared with measured ones, at 298 K and with r²SCAN's harmonic modes. HSE06's were 2.5% off (0.05 eV for each F; a root mean square), within our bar of 0.2 eV, r²SCAN's and DD-PBE0's 3%, and HISS's 6%. HSE06's gap of amorphous InGaZnO₄ is 21% under measured ones, and DD-PBE0's and HISS's are 8 to 9% over.", "cell": {"atoms": "In24 Zn48 O84", "side_Å": 12.48, "film's_density_g/cm³": 6.17}, "site": "cell 5, site 111, an O that was chosen at random, apart from its cell's others", "cell's_gap_eV": {"r²SCAN": 0.97, "HSE06": 2.05, "DD-PBE0": 2.73, "HISS": 2.95, "HSE06, relaxed": 2.1}, "calculated_static_permittivity_in_the_correction": 14.1, "charges": [{"charge": "−1", "starting_structures": "45", "it_is": "a fluoride ion", "its_anions": [{"atom": "F", "its_metals_(and_how_many_O_each_has)": "Zn at 1.90 Å (3 O), In at 2.44 Å (5 O)", "Bader_charge_e": -0.8}], "from_the_chosen_site_Å": 3.51, "film's_change": {"furthest_move": "O by 1.30 Å", "move_over_0.5_Å": "10 O, 7 Zn and 2 In", "bonds_broken": "2 In–O and 10 Zn–O", "bonds_made": "5 In–O and 10 Zn–O"}, "atoms_within_3.5_Å_xyz": "F 0.00 0.00 0.00; Zn 1.76 0.62 -0.32; In -0.03 -0.70 2.34; Zn 0.51 -2.54 -0.31; O -0.73 -1.94 -1.64; O 1.20 -1.96 1.32; O -0.82 2.47 0.59; O -2.22 -0.59 1.48; Zn -0.20 -0.53 -2.84; Zn -2.13 1.32 1.62; O 2.15 1.47 1.48; In -2.42 -1.73 -0.34; Zn -1.21 2.43 -1.29; O -0.88 1.37 -2.89; O 1.98 2.43 -1.15; O 3.26 -0.71 -0.26; O -0.71 1.12 3.13", "its_own_atoms'_wavenumbers_cm⁻¹": [415, 242, 170], "formation_energy_eV": {"r²SCAN": -2.75, "HSE06": -2.88, "DD-PBE0": -3.19, "HISS": -3.89}, "of_which_the_images'_correction_in_r²SCAN_eV": 0.03, "to_add_for_a_free_energy_eV": {"against": "1 bar of F₂"}}], "notes": ["At charge −1, this is the form into which it settled while its hops were searched, 0.18 eV under the first search's lowest in r²SCAN.", "At charge −1, relaxing in HSE06 led to another structure, with a move of 0.8 Å, so that has no value.", "At charge −1, the film doesn't go back once the defect is undone, but in r²SCAN stays 0.29 eV over where it began."], "note_on_the_runs": "A run of rough relaxations has up to four, with the time of all and the steps of the longest.", "run_times": ["rough r²SCAN relaxations of a search, in our DFT code, 15 runs (156 to 157 atoms): 170 to 574 s each on 4 vCPUs (AMD EPYC, Intel Xeon).", "relaxations with a learned potential, and not DFT (157 atoms): 6 s on one shared H100.", "r²SCAN relaxation and single point, in our DFT code, 3 runs (156 to 157 atoms): 145 to 362 s each on 8 vCPUs (AMD EPYC, Intel Xeon 6975P-C).", "single points in HSE06, DD-PBE0, HISS, with the search for lower states, in our DFT code (157 atoms): 1,091 s on 16 vCPUs (Intel Xeon).", "HSE06 relaxation and single point, in our DFT code (157 atoms): 2,517 s on 16 vCPUs (Intel Xeon).", "r²SCAN force constants by finite differences, in our DFT code, 3 runs (156 to 157 atoms): 130 to 233 s each on 8 vCPUs (AMD EPYC, AMD EPYC 9755).", "the molecule F₂ in each method, with its modes, in our DFT code (2 atoms): 186 s on 8 vCPUs (AMD EPYC).", "single points in HSE06, DD-PBE0, HISS, with the search for lower states, in our DFT code (157 atoms): 48 s on one H100.", "HSE06 relaxation and single point, in our DFT code (157 atoms): 24 s on one H100.", "rough r²SCAN relaxations of a search, in our DFT code (156 atoms): 45 s on 8 vCPUs (AMD EPYC).", "r²SCAN relaxation and single point, in our DFT code (156 atoms): 11 s on one H200.", "single points in HSE06, DD-PBE0, HISS, with the search for lower states, in our DFT code (156 atoms): 35 s on one H200.", "HSE06 relaxation and single point, in our DFT code (156 atoms): 19 s on one H200.", "single points in r²SCAN, HSE06, DD-PBE0, HISS, with the search for lower states, in our DFT code (156 atoms): 94 s on one H200.", "single points in HSE06, with the search for lower states, in our DFT code (156 atoms): 32 s on one H200."]}